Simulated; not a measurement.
{"formula": "CsTbCdTe3", "space_group": "Cmcm", "property": "lattice thermal conductivity", "of": {"temperature_K": 600}, "method": {"name": "the phonons' Boltzmann equation with three-phonon, four-phonon and isotope scattering, and wave-like tunnelling between branches, on forces from r²SCAN+rVV10", "program": "Our DFT code, phono3py 4.13 and FourPhonon 1.3, with our own scripts for the force constants", "known_error": "In our tests near 300 K, some in PBEsol, crystals that were too anharmonic for this method or had imaginary modes came out at 0.3 to 4 times the measured value."}, "notes": ["An element's sites are numbered in the order in which the structure lists them.", "Wavevectors q are in the reciprocal axes of the conventional cell. After ≡ comes the shortest equivalent one.", "Our tests of these vibrations against measurement had no crystal with a partly filled 4f shell in the core.", "The values leave out spin–orbit coupling.", "The remaining notes are on the crystal's structure and ground state.", "Tb is calculated as trivalent, with its 4f electrons held in the core, so their moment and levels are left out. Its PAW file is pslibrary's, regenerated with an added f projector that was set by agreement with VASP.", "The gap in r²SCAN+rVV10 is typically 20 to 30% too narrow, by our tests.", "With spin–orbit coupling a gap in r²SCAN+rVV10 is usually too narrow, so it needn't be nearer the real one than the gap without.", "The ground state's values with spin–orbit coupling are our DFT code's without it, plus the changes that VASP finds in r²SCAN, since our DFT code can't add it with our PAW files that hold 4f electrons in the core."], "caution": "Some of these results are doubtful; see the notes after them.", "values": {"conductivity_W_per_m_K": null}, "structure": {"cell": {"a": 4.502, "b": 16.719, "c": 11.79}, "sites": [["Cs", "4c", 0, 0.2516, 0.25], ["Tb", "4a", 0, 0, 0], ["Cd", "4c", 0, 0.541, 0.25], ["Te", "4c", 0, 0.9357, 0.25], ["Te", "8f", 0, 0.3748, 0.5459]], "relaxed_in": "r²SCAN+rVV10", "starting_structure": "a measured one from the Crystallography Open Database"}, "ground_state": {"method": "r²SCAN+rVV10", "program": "our DFT code", "energy_above_hull_meV_per_atom": 0, "magnetic_order_without_4f_moments": "none"}, "notes_on_the_results": {"notes": ["The conductivity isn't settled, since in displacements as large as thermal motion's at 600 K the cubic forces are 31.4% of the harmonic ones, and we trust force constants of the lattice at rest only up to 30%. Its phonons' widths are on average 5.1% of their frequencies. The fitted force constants give no imaginary phonon.", "The solution itself came to 0.53 W/(m K), as a mean over directions. That and the figures below may be far off, and count as no values. In our tests, crystals that were too anharmonic mostly came out at 0.4 to 0.9 times their measured conductivities, but CuI at 4 times. The force constants were fitted to the forces in 118 randomly displaced supercells, with Born charges found by perturbation theory in our DFT code with r²SCAN.", "By direction, the solution came to 0.77 W/(m K) along a, 0.25 along b and 0.57 along c.", "The heat capacity is 1.12 MJ/(m³ K). In displacements as large as classical thermal motion's, the cubic forces are 31% of the harmonic ones. The strongest bonds set that figure, which says little of a loosely held atom. Over all the modes, most of which carry little heat, the phonons' widths are on average 5.1% of their frequencies. Four-phonon collisions make 21% of the scattering of those that carry the heat.", "Half of the heat is carried by phonons below 29 cm⁻¹, and nine tenths below 78, in a spectrum that reaches 173. Half is carried by free paths of over 7.2 nm, in modes that hold 2.2% of the heat capacity. Half is carried by phonons that are faster than 1.3 km/s, and half by those that live longer than 5.5 ps. These medians follow whichever modes still carry the heat, so more scattering can raise them. Those figures are of the mean over directions. In the worst one, half of the heat is carried by modes that hold 0.60% of the heat capacity, and the carriers' velocities have a median component that way of 0.73 km/s, and their lifetimes a median of 7.0 ps. In the best, those are 1.4%, 1.1 km/s and 5.6 ps.", "By frequency, in steps of 20 cm⁻¹ from zero, the shares of the heat are 28, 41, 15, 8, 2 and 3%, with 4% above 120. By branch, counted from the lowest at each wavevector, the first 6 carry 17, 19, 21, 8, 7 and 2%, and the other 30 together 25%.", "These are the 8 modes with the largest shares of the heat on this mesh of 750 wavevectors, each with its number of equivalent wavevectors, its frequency, speed and lifetime, and their joint share: branch 3 at q = (1/15, 0, 0), ×2, 14 cm⁻¹, 2.8 km/s, 44 ps, 3.9%; branch 3 at q = (1/15, 1/5, 1/5), ×8, 23 cm⁻¹, 2.6 km/s, 7.1 ps, 1.6%; branch 3 at q = (0, 0, 1/5), ×2, 18 cm⁻¹, 2.9 km/s, 14 ps, 1.5%; branch 2 at q = (1/15, 0, 1/5), ×4, 14 cm⁻¹, 1.8 km/s, 22 ps, 1.4%; branch 3 at q = (1/15, 0, 1/5), ×4, 22 cm⁻¹, 2.7 km/s, 9.8 ps, 1.4%; branch 3 at q = (1/15, 1/5, 0), ×4, 17 cm⁻¹, 2.7 km/s, 11 ps, 1.4%; branch 3 at q = (0, 1/5, 1/5), ×4, 19 cm⁻¹, 2.8 km/s, 8.9 ps, 1.3%; branch 2 at q = (1/15, 1/5, 1/5), ×8, 16 cm⁻¹, 1.7 km/s, 12 ps, 1.3%. The modes nearest Γ also stand for the longer waves that the mesh misses, so their shares, and those of the lowest frequencies, depend on the mesh. The four-phonon rates are sampled at random, so the lifetime and share of a mode that is scattered mostly that way can be far off.", "It would be 25% higher without four-phonon scattering, the same with one isotope of each element, and the same by relaxation times, which treat every collision as resisting the flow. Tunnelling between modes gives 19% of it, or 0.10 W/(m K), which is left out of the shares of the heat above. Our own correction for the longest sound waves, which phono3py's mesh samples poorly, gives 7% of the conductivity. In grains of 100 nm, whose walls scatter every phonon, it is 0.47 W/(m K), or 89% as much. That includes 0.10 W/(m K) of tunnelling, which was calculated again with the walls' scattering added to the modes' widths. Of the heat in those grains, tunnelling aside, half is carried below 32 cm⁻¹ and nine tenths below 80, and the lowest three branches carry 53%. With tunnelling, the conductivity within such a grain is 0.67 W/(m K) along a, 0.23 along b and 0.52 along c. Tunnelling isn't calculated again for the mean values without four-phonon scattering and with one isotope of each element, but is held at 0.10 W/(m K).", "By the fitted force constants, the lowest optical mode at Γ is 29 cm⁻¹, with 42% of its kinetic energy on Te (32% on Te2 and 10% on Te1), 30% on Tb and 27% on Cs; and the lowest mode of the waves that double the cell, at the zone-boundary point q = (1, 0, 0) ≡ (0, 1, 0), is 17 cm⁻¹, moving the atoms mostly along c, with 52% of its kinetic energy on Te (28% on Te2 and 24% on Te1), 30% on Tb and 15% on Cd. Under 40 cm⁻¹ the fit can be off by tens of cm⁻¹, and can hide a weak instability. A mode can be low because its atoms are heavy, so these shares needn't show which atom is held most loosely.", "At 600 K its phonons are strongly damped. Heat then also shifts their frequencies, which is left out, and can change the value by a third or more. The 4f levels of Tb, which scatter phonons and hold heat in a real crystal, are left out.", "A separate calculation of its harmonic spectrum, by frozen waves, found no imaginary mode at its own wavevectors.", "The remaining notes are on the crystal's structure and ground state.", "The ground state's band edges weren't searched for again with spin–orbit coupling, so its gap with that may be too wide."]}, "run_times": {"this_property": ["Drawing of randomly displaced supercells: 2 s on 4 vCPUs (AMD EPYC).", "Our DFT code, r²SCAN+rVV10 single point, 122 runs: from 17 s (48 atoms, 4 k-points) to 68 s (60 atoms, 2×2×2 k-mesh) on 16 vCPUs, summing to 62 min.", "Our DFT code, r²SCAN DFPT permittivity and Born charges with their ground state (12 atoms, 48 k-points, 256-point k-mesh for the field's response in a reduced basis): 5.3 min on 16 vCPUs (AMD EPYC).", "phono3py and FourPhonon, phonon Boltzmann transport with three-phonon scattering and randomly sampled four-phonon processes, after a fit of force constants to given forces (12 atoms, 750 three-phonon q-points): 4.3 min on 16 vCPUs (AMD EPYC).", "Together these used 19 vCPU-hours."]}}